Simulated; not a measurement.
{"formula": "CaSi2B2O8", "space_group": "P-1", "property": "electronic permittivity and Born charges", "method": {"name": "HSE06 perturbation theory, with the ions held, on the structure from r²SCAN", "program": "dft", "known_error": "In our tests of HSE06 on 19 crystals without moments, the electronic permittivity was typically 2% from the measured one, and at worst 35% too low."}, "notes": ["The indices and the reflectance, at normal incidence, hold well below the gap and above the vibrations, and the polarisability is by Clausius and Mossotti's relation. A single permittivity is a mean over directions, and the single index and the reflectance follow from the mean electronic permittivity. The principal indices are listed lowest first, and the birefringence is their spread.", "Tensors have x along a and y in the plane of a and b, and a Born tensor is that of the atom at its site's listed position, with a row for each direction of the field. An element's sites are numbered in the structure's order.", "The structure's stability wasn't tested in HSE06.", "The remaining notes are on the crystal's structure and ground state.", "The gap in r²SCAN is typically 20 to 30% too narrow, by our tests."], "values": {"electronic_permittivity": 3.13, "refractive_index": 1.77, "principal_refractive_indices": [1.762, 1.771, 1.777], "birefringence": 0.015, "reflectance_below_the_gap": 0.077, "electronic_polarisability_Å3_per_formula_unit": 10.7, "electronic_permittivity_tensor": [[3.13, 0.02, 0.01], [0.02, 3.15, 0], [0.01, 0, 3.12]], "born_charges_e": [{"site": "Ca", "mean": 2.59, "tensor": [[2.61, -0.04, -0.03], [-0.05, 2.68, 0.03], [-0.04, 0.03, 2.47]]}, {"site": "Si1", "mean": 3.73, "tensor": [[3.52, 0.16, -0.22], [0.17, 3.6, 0.17], [0.15, -0.2, 4.07]]}, {"site": "Si2", "mean": 3.8, "tensor": [[3.82, 0.14, 0.3], [0.12, 3.66, -0.34], [0, -0.22, 3.91]]}, {"site": "B1", "mean": 2.51, "tensor": [[2.93, -0.03, 0.15], [0.07, 2.41, -0.02], [0.02, -0.12, 2.19]]}, {"site": "B2", "mean": 2.63, "tensor": [[2.48, -0.05, 0.02], [-0.14, 3.01, -0.1], [0.13, 0.21, 2.39]]}, {"site": "O1", "mean": -1.83, "tensor": [[-2.0, 0.08, -0.61], [0.04, -1.43, 0.12], [-0.52, 0.2, -2.07]]}, {"site": "O2", "mean": -1.89, "tensor": [[-2.43, -0.28, 0.19], [-0.31, -1.56, 0.18], [0.18, 0.16, -1.69]]}, {"site": "O3", "mean": -1.82, "tensor": [[-1.93, -0.47, 0.06], [-0.5, -2.06, -0.01], [0.06, -0.07, -1.47]]}, {"site": "O4", "mean": -1.95, "tensor": [[-2.39, 0.38, 0.08], [0.33, -1.75, -0.32], [0.04, -0.26, -1.71]]}, {"site": "O5", "mean": -1.86, "tensor": [[-1.42, 0.12, -0.18], [0.17, -2.09, 0.62], [-0.26, 0.57, -2.07]]}, {"site": "O6", "mean": -1.88, "tensor": [[-1.8, -0.22, -0.06], [-0.24, -1.79, 0.04], [-0.11, 0.13, -2.04]]}, {"site": "O7", "mean": -1.98, "tensor": [[-1.94, 0.43, 0.32], [0.55, -2.29, -0.07], [0.3, -0.14, -1.71]]}, {"site": "O8", "mean": -2.04, "tensor": [[-1.45, -0.23, -0.02], [-0.21, -2.39, -0.31], [0.06, -0.31, -2.27]]}]}, "measured": ["Measured on CaB2Si2O8 (danburite): refractive index 1.63 (at 589 nm, birefringent).", "Measured on CaB2Si2O8 (danburite): refractive index 1.633 (at 589 nm, mean of highest and lowest indices).", "Measured on CaB2(SiO4)2 (danburite): refractive index 1.63 (at 589 nm, single value).", "Measured on CaB2Si2O8 (danburite, Pnma): size of the birefringence 0.006 (single crystal, at 589 nm)."], "structure": {"cell": {"a": 5.65, "b": 5.676, "c": 7.011, "alpha": 104.13, "beta": 90.91, "gamma": 95.82}, "sites": [["Ca", "2i", 0.0822, 0.3171, 0.2211], ["Si", "2i", 0.3152, 0.8254, 0.5109], ["Si", "2i", 0.4344, 0.9054, 0.1564], ["B", "2i", 0.0576, 0.2036, 0.7691], ["B", "2i", 0.3829, 0.5268, 0.7759], ["O", "2i", 0.0406, 0.7621, 0.4113], ["O", "2i", 0.1295, 0.8798, 0.109], ["O", "2i", 0.1906, 0.4353, 0.8792], ["O", "2i", 0.2422, 0.0202, 0.7376], ["O", "2i", 0.3014, 0.5797, 0.6021], ["O", "2i", 0.3873, 0.074, 0.3947], ["O", "2i", 0.4276, 0.6434, 0.2571], ["O", "2i", 0.4897, 0.2103, 0.0829]], "relaxed_in": "r²SCAN", "starting_structure": "a calculated one from the Materials Cloud three-dimensional crystals database, as copied in the data set Massive Atomic Diversity"}, "ground_state": {"method": "r²SCAN", "program": "dft", "energy_above_hull_meV_per_atom": 159, "magnetic_order": "none"}, "notes_on_the_results": {"notes": ["The remaining notes are on the crystal's structure and ground state.", "The crystal lies 159 meV per atom above another structure of this formula, a measured one (COD 9011472) in space group Pnma."]}, "run_times": {"this_property": ["HSE06 single point (26 atoms, 12 k-points): 11 s on 16 vCPUs (AMD EPYC).", "HSE06 DFPT permittivity and Born charges with their ground state (26 atoms, 12 k-points, further k-points of its own for the field's response): 66 s on 16 vCPUs (AMD EPYC).", "Together these used 21 vCPU-minutes."]}}